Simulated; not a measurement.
{"formula": "Mn2Fe21B6", "space_group": "Fm-3m", "property": "relaxed structure and formation energy", "method": {"name": "r²SCAN", "program": "dft", "known_error": "On magnetic metals in our tests, it missed measured formation enthalpies by 0.08 eV per atom and volumes by 2% on average. Its competing phases and elements may have used any of our builds. Put on one zero, their energies agreed within 0.13 meV per atom in nine of ten, but about one magnetic run in fifty ended in another state."}, "notes": ["A learned potential took the relaxation's first steps, and DFT finished it. No distortion of lower symmetry was looked for, except any that an order of spins or orbitals brings, so the crystal may be unstable against one.", "The hull is built from a list of measured and predicted phases of these elements, in the same method. Most of those were relaxed by a learned potential and then loosely by DFT, which in a few left the potential's cell as it was.", "In our tests the cohesive energies of 22 transition metals missed by 0.4 eV per atom on average, and a compound carries its elements' errors in proportion.", "The states at the Fermi level are averaged over about 0.1 eV.", "A label such as Fe1 counts that element's sites, in the structure's order.", "Our list of phases has no other structure of this formula, so none was compared.", "r²SCAN puts the magnetic metals Cr, Fe and Co too low in energy beside many of their compounds, so one that has been made can seem unstable, most of all where that element is among its competing phases. In our tests, the formation energies of CoSb, Co₂P, Zr₂Co, HfCo₂, FeGe, FeSi and Cr₃Si lay about 0.1 to 0.2 eV per atom above measured ones, but those of Pt's alloys with Cr or Fe (CrPt₃, FePt, FePt₃ and Fe₃Pt) lay about as far below.", "r²SCAN can give a metal moments that are too large, or that the real one lacks, and can choose the wrong order."], "caution": "Some of these results are doubtful; see the notes after them.", "structure": {"cell": {"a": 10.677}, "sites": [["Mn", "8c", 0.25, 0.25, 0.25], ["Fe", "4a", 0, 0, 0], ["Fe", "32f", 0.3841, 0.3841, 0.3841], ["Fe", "48h", 0, 0.1715, 0.1715], ["B", "24e", 0.2755, 0, 0]], "relaxed_in": "r²SCAN", "before_relaxation": {"source": "a calculated one from the Alexandria database", "space_group": "Fm-3m", "cell": {"a": 10.567}, "sites": [["Mn", "8c", 0.25, 0.25, 0.25], ["Fe", "4a", 0, 0, 0], ["Fe", "32f", 0.3821, 0.3821, 0.3821], ["Fe", "48h", 0, 0.1709, 0.1709], ["B", "24e", 0.2755, 0, 0]]}}, "values": {"formation_energy_eV_per_atom": -0.113, "energy_above_hull_meV_per_atom": 52, "cohesive_energy_eV_per_atom": 5.0, "band_gap_eV": 0.0, "states_at_fermi_level_per_eV_per_atom": 0.69, "unenhanced_sommerfeld_coefficient_mJ_per_K2_per_mol_of_atoms": 1.63, "density_g_per_cm3": 7.35, "volume_Å3_per_atom": 10.49, "magnetic_order": "ferrimagnetic", "kind_of_order_is_decided_in_this_method": false, "net_moment_μB_per_formula_unit": 42.16, "dimensions_of_bonding": 3, "is_polar": false, "nearest_neighbours_Å": {"Fe–B": 2.1, "Fe–Fe": 2.37, "Mn–Fe": 2.48}, "neighbours": {"Mn": "16 Fe (4 at 2.48 and 12 at 2.92 Å)", "Fe1": "12 Fe at 2.59 Å", "Fe2": "3 B at 2.10 Å, 9 Fe (3 at 2.47 and 6 at 2.65 Å) and 1 Mn at 2.48 Å", "Fe3": "2 B at 2.14 Å (152° apart), 10 Fe (1 at 2.37, 5 at 2.59 and 4 at 2.65 Å) and 2 Mn at 2.92 Å", "B": "8 Fe (4 at 2.10 and 4 at 2.14 Å) [BFe₈ square antiprism]"}, "lowest_mixture_of_other_formulas": [{"formula": "Fe", "share_of_atoms": 0.448}, {"formula": "Fe2B", "space_group": "I4/mcm", "share_of_atoms": 0.414, "formation_energy_eV_per_atom": -0.243, "structure_is_from": "the Materials Project"}, {"formula": "MnB", "space_group": "Pnma", "share_of_atoms": 0.138, "formation_energy_eV_per_atom": -0.468, "structure_is_from": "the Materials Project"}], "energy_above_that_mixture_meV_per_atom": 52}, "notes_on_the_results": {"notes": ["The formation energy is relative to antiferromagnetic δ-Mn (lower in r²SCAN than its usual form), ferromagnetic bcc Fe and α-rhombohedral B.", "The magnetic order is undecided, since the lowest states are too close to rank with confidence."]}, "run_times": {"relaxation_and_ground_state": ["The learned potential PET-OMat, first guess at the structure, which DFT may not use (29 atoms): 7 s on 4 vCPUs (Intel Xeon).", "r²SCAN single point, 17 runs (29 atoms, spin-polarised): from 12 s (3×3×3 k-mesh) to 4.3 min (6×6×6 k-mesh, light settings) on 4 vCPUs, summing to 30 min.", "r²SCAN single point, 34 runs (spin-polarised): from 9 s to 3.0 min (both of those: 29 atoms, 6×6×6 k-mesh, light settings) on 16 vCPUs, summing to 31 min.", "r²SCAN single point, 3 runs (29 atoms, 6×6×6 k-mesh, spin-polarised, light settings): 5 to 7 s each on one H100 GPU, summing to 17 s.", "r²SCAN relaxation, 3 runs (29 atoms, 5×5×5 k-mesh, spin-polarised): from 14 s (6 steps) to 1.9 min (10 steps) on 16 vCPUs (AMD EPYC), summing to 2.4 min.", "r²SCAN single point, 7 runs (29 atoms, 6×6×6 k-mesh, spin-polarised, light settings): 35 s to 7.2 min each on 16 vCPUs, summing to 16 min.", "r²SCAN single point, 13 runs (29 atoms, 6×6×6 k-mesh, spin-polarised, light settings): 5.2 to 21 min each on 32 vCPUs, summing to 2.6 h.", "r²SCAN single point, 6 runs (29 atoms, 6×6×6 k-mesh, spin-polarised, light settings): 75 s to 4.8 min each on one H100 GPU, summing to 18 min.", "r²SCAN single point (29 atoms, 6×6×6 k-mesh, spin-polarised, light settings): 2.6 min on 4 vCPUs (AMD EPYC).", "r²SCAN single point, with its SCF unconverged, 13 runs (29 atoms, 6×6×6 k-mesh, spin-polarised, light settings): 3.1 to 15 min each on 16 vCPUs, summing to 2.1 h.", "r²SCAN single point, with its SCF unconverged, 4 runs (29 atoms, 6×6×6 k-mesh, spin-polarised, light settings): 14 to 68 min each on 4 vCPUs, summing to 2.6 h.", "r²SCAN single point with band energies (29 atoms, 7×7×7 k-mesh, bands at 47 k-points, spin-polarised): 37 s on 16 vCPUs (AMD EPYC).", "Together these used 142 vCPU-hours and 18 min of an H100."]}}